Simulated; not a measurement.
{"series": "Permittivity and gap: rutile TiO₂ with 1 Zr for Ti in 8 formula units, as a (001) film under biaxial strain", "what_changes": "the strain", "about": "These values are gathered from the members' own records, and the series may have further members that aren't given here. A pair of members is compared in the methods that have both. The methods disagree on it if two put it in opposite orders, each by more than any stated margin, and it's otherwise too close to tell if one is within that margin. Signs are counted likewise. A percentage is null where the mean size is within the margin. Agreement between methods doesn't show that they're right.", "quantities": [{"quantity": "1000 over the static permittivity normal to the film", "methods_and_checks": ["DFT in VASP at 0 K, in small ordered cells, from structures that the learned potential PET-MAD proposed. Each functional has its own relaxations. A ferroelectric cell's permittivity is that of one frozen domain. So a dopant or strain that makes it more polar can lower it here, and yet raise it at room temperature, by bringing the Curie point nearer. No such permittivity has a check against measurements. Of the checks against measurements that bear on such cells, r²SCAN+rVV10 passed 1 and missed 4, as the members' records say. It missed the check of changes with doping and alloying. A doped cell is one arrangement in one shape of cell, either of which can decide the sign of a change. Undoped rutile TiO₂ is much too soft here. Its permittivity in r²SCAN+rVV10 is about 270 along a and 440 along c, against a measured 90 and 167 at room temperature, and 115 and 251 at 4 K (Samara and Peercy). So it probably turns polar too readily with strain or dopants. In PBEsol even the stress-free crystal distorts, by its vibration at (½, ½, ¼), which the real one doesn't."]}, {"quantity": "1000 over the mean static permittivity", "methods_and_checks": ["DFT in VASP at 0 K, in small ordered cells, from structures that the learned potential PET-MAD proposed. Each functional has its own relaxations. A ferroelectric cell's permittivity is that of one frozen domain. So a dopant or strain that makes it more polar can lower it here, and yet raise it at room temperature, by bringing the Curie point nearer. No such permittivity has a check against measurements. Of the checks against measurements that bear on such cells, r²SCAN+rVV10 passed 1 and missed 4, as the members' records say. It missed the check of changes with doping and alloying. A doped cell is one arrangement in one shape of cell, either of which can decide the sign of a change. Undoped rutile TiO₂ is much too soft here. Its permittivity in r²SCAN+rVV10 is about 270 along a and 440 along c, against a measured 90 and 167 at room temperature, and 115 and 251 at 4 K (Samara and Peercy). So it probably turns polar too readily with strain or dopants. In PBEsol even the stress-free crystal distorts, by its vibration at (½, ½, ¼), which the real one doesn't."]}, {"quantity": "the permittivity between fields of ±1 MV/cm normal to the film", "methods_and_checks": ["DFT in VASP at 0 K, in small ordered cells, from structures that the learned potential PET-MAD proposed. Each functional has its own relaxations. Of the checks against measurements that bear on such cells, r²SCAN+rVV10 passed none and missed 1, as the members' records say. A doped cell is one arrangement in one shape of cell, either of which can decide the sign of a change."], "agreement": {"margin": 6.1, "all methods": {"on_each_pair's_order": {"agree": 1, "disagree": 1, "too_close_to_tell": 1}}}}, {"quantity": "the gap, in eV", "methods_and_checks": ["DFT in VASP at 0 K, in small ordered cells, from structures that the learned potential PET-MAD proposed. Each functional has its own relaxations, but for the hybrids and any G₀W₀, which are on the r²SCAN+rVV10 structures. Of the checks against measurements that bear on such cells, HSE06 passed 1 and missed none, as the members' records say. A doped cell is one arrangement in one shape of cell, either of which can decide the sign of a change."], "agreement": {"margin": 0.02, "all methods": {"on_each_pair's_order": {"agree": 2, "disagree": 0, "too_close_to_tell": 1}}}}]}